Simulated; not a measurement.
{"formula": "Nb2P5", "space_group": "Pnma", "property": "optical response and colour of a metal", "method": {"name": "r²SCAN", "program": "dft", "known_error": "In our tests on 21 metals, its reflectance near 633 nm missed the measured one by 4 percentage points in the median, but by 19 to 28 in copper, TiN and AuAl₂, and in an earlier test by 38 in VN."}, "notes": ["The spectrum is that of independent particles, without local fields or spin–orbit coupling. The free electrons' damping isn't calculated, but taken as 0.1 eV. The transitions between bands are smeared by 0.1 eV, and their lifetimes, which would smooth peaks and dips, are left out.", "A reflectance is a flat surface's at normal incidence, and the colour is that of its mirror reflection in daylight. They and ε are means over polarisations. The film is free-standing and has that mean ε, and the sunlight is AM1.5G. The sphere is far smaller than the wavelength, and a value for a range is a mean over photon energy.", "The lowest plasmon is taken as the first energy at which ε₁ rises through zero with an ε₂ under 2, or under 5 if that zero is sharp."], "structure": {"cell": {"a": 16.745, "b": 3.383, "c": 7.916}, "sites": [["Nb", "4c", 0.0952, 0.25, 0.1647], ["Nb", "4c", 0.2736, 0.25, 0.1737], ["P", "4c", 0.022, 0.25, 0.8798], ["P", "4c", 0.0403, 0.25, 0.4626], ["P", "4c", 0.1155, 0.25, 0.6844], ["P", "4c", 0.3153, 0.25, 0.4973], ["P", "4c", 0.3149, 0.25, 0.847]], "relaxed_in": "r²SCAN", "starting_structure": "a calculated one from the Materials Project"}, "values": {"unscreened_plasma_energy_of_free_electrons_eV": 2.51, "least_unscreened_plasma_energy_over_polarisations_eV": 2.44, "polarisation_of_plasmon_and_onset": "none, as they are those of the mean ε", "lowest_plasmon_eV": null, "interband_onset_eV": null, "reflectance_percent": {"450 nm": 45, "550 nm": 45, "633 nm": 45, "650 nm": 45}, "permittivity_at_633_nm": {"ε1": 16, "ε2": 15}, "interband_ε2": {"0.5 eV": 34, "0.75 eV": 16, "1 eV": 12, "1.25 eV": 12, "1.5 eV": 12, "2 eV": 15, "3 eV": 16, "5 eV": 19}, "colour_CIELAB": {"L*": 73, "a*": 0, "b*": 0, "C*": 0}, "sunlight_absorbed_by_an_opaque_piece_percent": 55, "daylight_through_a_10_nm_film_percent": 25, "width_of_hyperbolic_range_eV": 0.0, "absorption_of_a_small_sphere_in_water_um2_per_um3": {"400 to 700 nm": 7.8, "700 to 1350 nm": 4.1}, "mean_interband_ε2_from_800_to_2500_nm": 15}, "ground_state": {"method": "r²SCAN", "program": "dft", "energy_above_hull_meV_per_atom": 19, "magnetic_order": "none"}, "notes_on_the_results": {"notes": ["The free electrons' plasma energy is 2.51 eV (2.4 along a, 2.5 along b and 2.6 along c). The mean ε₁ first rises through zero at 0.76 eV, but with an ε₂ of 17 that is too damped to count as a plasmon. The mean ε has no plasmon up to 20 eV.", "Up to 8 eV, the mean ε₂ of the transitions between bands has a local peak of 21 at 4.3 eV. It is already over 1 at 0.3 eV, the lowest energy that is looked at, so no onset is given.", "Between 0.5 and 5 eV, a small sphere of it in water absorbs with its most prominent peak at 0.96 eV, where its cross-section for each volume is 4.6 μm² per μm³ and ε is 5.4 + 11i for the polarisation that absorbs most. By 5 eV that cross-section has risen further, to 27. The sphere's plasmon needs ε₁ near −3.5 and a small ε₂.", "From 4.88 eV to 5.23 eV, ε₁ is negative for one polarisation and positive for another, and that is the widest of several such stretches. But to count as hyperbolic it has to be larger in size than ε₂ in both, and no such range is 0.05 eV wide. Within that stretch it comes nearest at 5.01 eV, where ε is −1.3 + 19i along a, 1.1 + 18i along b and 0.71 + 20i along c."]}, "run_times": {"this_property": ["r²SCAN single point with independent-particle optics (28 atoms, 144 k-points, 174 empty bands): 83 min on 16 vCPUs (AMD EPYC)."]}}